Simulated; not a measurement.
{"material": "amorphous Al₀.₇Ti₀.₃O₁.₄₁N₀.₁₆ on 4H-SiC", "family": "amorphous insulators on GaN and silicon carbide", "design": {"channel": "4H-SiC", "host": "Al", "guest": "Ti", "share": 0.3, "nitrogen": 0.1}, "what": "one cell of amorphous Al₀.₇Ti₀.₃O₁.₄₁N₀.₁₆", "formula": "Al33Ti14N7O67", "method": "Quenched from the melt with the learned potential PET-MAD, which also gave the vibrations, and relaxed with its cell in r²SCAN (our DFT code). The gap with vibrations is from one snapshot, so its difference from the gap at rest is noisy. A gap is at Γ. It passes over one filled level for every 20 anions, and up to as many empty ones that are spread over fewer than ten atoms. The optical permittivity is from r²SCAN in VASP.", "check_against_measurements": {"summary": "Barriers for holes were compared with 18 photoemission values from three groups, mostly of simple oxides on GaN. A change of insulator within one group's values was 0.63 eV off, against 1.03 eV for predicting no change, but among the metal oxides alone it was hardly better than predicting no change. Barriers for electrons failed the same check (1.6 eV off, no better than no change), and oxynitrides, the interface's own dipole and the other properties are unchecked.", "properties": {"barrier for holes": {"bar": "missed, with an error in a change of 0.63 eV, where 0.5 was allowed and predicting no change gives 1.03", "least_change_taken_as_resolved": "0.65 eV"}}, "failed": {"barrier for electrons": "an error in a change of 1.63 eV, against a bar of 0.50 and 1.60 for predicting no change"}}, "known_limit": "Against 12 measured cases on GaN and SiC, ten of this method's conduction edges were within about 0.8 eV, as often high as low. MgO's was about 3 eV too low, and that of an oxide of Al and Ti 1.5 eV too high. So a change in the barrier for electrons between insulators was no better than predicting none.", "caveats": ["By our own rule, a cell is partly crystallised if its cations' strongest Bragg peak is over half a perfect crystal's. Glassy ones have 0.15 to 0.4 of it, and some lie between.", "The hybrid's gaps of these glasses can miss those of real films by about 2 eV either way. Silica's is 9.9 eV against a measured 8.9 (Afanas'ev and Stesmans, 2000), and MgO's barriers on GaN are 2.3 eV for holes and 0.1 for electrons, against a measured 1.2 and 2.8 (Supardan and colleagues, 2019)."], "quench_ps": 13.8, "partly_crystallised": false, "density_g_cm3": 3.167, "optical_permittivity_zz": 3.558, "gap_ev": {"r2scan": 3.334, "hse06": 4.531, "dielectric_dependent_pbe0": 5.595, "dielectric_dependent_pbe0_with_vibrations": 5.452}, "cations": {"Al": {"anions_around": 4.515, "median_bond_angstrom": 1.817}, "Ti": {"anions_around": 5.357, "median_bond_angstrom": 1.966}}, "largest_force_left_ev_angstrom": 0.056, "structure_from_learned_potential": {"lattice_angstrom": [[11.3, 0.0, 0.0], [0.0, 11.3, 0.0], [0.0, 0.0, 11.3]], "sites_fractional": [["O", 0.5715, 0.4575, 0.3316], ["O", 0.7059, 0.1247, 0.2196], ["O", 0.0068, 0.138, 0.7528], ["O", 0.2109, 0.9994, 0.9745], ["Al", 0.0267, 0.2435, 0.6383], ["O", 0.7833, 0.557, 0.4759], ["Al", 0.3241, 0.5414, 0.7652], ["O", 0.7758, 0.3551, 0.2088], ["Al", 0.7714, 0.3367, 0.0556], ["N", 0.209, 0.8499, 0.2369], ["O", 0.5046, 0.2829, 0.1152], ["O", 0.5669, 0.6602, 0.913], ["Al", 0.5954, 0.5274, 0.9935], ["O", 0.5345, 0.2212, 0.7967], ["Al", 0.1938, 0.8613, 0.0534], ["O", 0.5799, 0.9642, 0.4167], ["Al", 0.1115, 0.5979, 0.6562], ["Al", 0.6048, 0.1024, 0.7309], ["Al", 0.9575, 0.5912, 0.4146], ["Al", 0.2311, 0.8995, 0.5688], ["Ti", 0.7425, 0.9337, 0.4147], ["O", 0.2808, 0.2183, 0.11], ["Ti", 0.2517, 0.9912, 0.3293], ["Al", 0.1967, 0.3549, 0.8254], ["O", 0.4763, 0.5502, 0.7089], ["Al", 0.4127, 0.1775, 0.1982], ["Ti", 0.8814, 0.9992, 0.7517], ["O", 0.326, 0.7732, 0.5423], ["Al", 0.2682, 0.3893, 0.5589], ["O", 0.0551, 0.1643, 0.5079], ["O", 0.1771, 0.1259, 0.3026], ["Al", 0.993, 0.019, 0.4918], ["O", 0.985, 0.5568, 0.5726], ["O", 0.7541, 0.1103, 0.6862], ["O", 0.1535, 0.3293, 0.6691], ["O", 0.1656, 0.6276, 0.1296], ["Al", 0.1271, 0.8378, 0.7877], ["Al", 0.5362, 0.8871, 0.7467], ["N", 0.4027, 0.0229, 0.2439], ["O", 0.9118, 0.4799, 0.3171], ["O", 0.5297, 0.5419, 0.1334], ["O", 0.1711, 0.767, 0.9172], ["Ti", 0.152, 0.6011, 0.9681], ["Al", 0.4811, 0.0427, 0.5074], ["N", 0.5044, 0.7721, 0.2481], ["O", 0.9285, 0.374, 0.0447], ["O", 0.0249, 0.9413, 0.854], ["O", 0.1193, 0.7503, 0.6652], ["O", 0.4428, 0.1154, 0.9737], ["O", 0.1534, 0.5296, 0.7933], ["O", 0.8584, 0.9981, 0.0376], ["Al", 0.288, 0.1312, 0.9836], ["Ti", 0.2242, 0.4911, 0.3243], ["O", 0.2068, 0.197, 0.8673], ["O", 0.3517, 0.4674, 0.4377], ["O", 0.4465, 0.2632, 0.3295], ["O", 0.5417, 0.4083, 0.9078], ["O", 0.1145, 0.6062, 0.3641], ["N", 0.7354, 0.8897, 0.2534], ["Ti", 0.7995, 0.1975, 0.3232], ["Ti", 0.9094, 0.8614, 0.9812], ["Al", 0.0877, 0.7341, 0.2274], ["Ti", 0.5425, 0.9238, 0.2488], ["N", 0.714, 0.3073, 0.4217], ["Ti", 0.7396, 0.25, 0.578], ["O", 0.4194, 0.3322, 0.5879], ["Al", 0.5171, 0.9801, 0.9561], ["O", 0.8269, 0.8716, 0.8317], ["O", 0.1794, 0.4165, 0.9746], ["N", 0.8471, 0.0642, 0.423], ["O", 0.6177, 0.9905, 0.8391], ["O", 0.9362, 0.9472, 0.6193], ["O", 0.5815, 0.7663, 0.672], ["O", 0.9589, 0.2424, 0.2888], ["Ti", 0.5281, 0.3237, 0.4517], ["O", 0.9941, 0.6088, 0.9596], ["Al", 0.5928, 0.6399, 0.7584], ["Al", 0.8947, 0.495, 0.9431], ["Al", 0.4822, 0.408, 0.2063], ["Al", 0.0945, 0.2366, 0.3705], ["O", 0.6987, 0.2256, 0.9846], ["O", 0.5027, 0.005, 0.6558], ["O", 0.596, 0.9561, 0.0827], ["Al", 0.5577, 0.6219, 0.2874], ["Ti", 0.3814, 0.6365, 0.4878], ["O", 0.8892, 0.4662, 0.7906], ["Al", 0.9535, 0.3788, 0.2058], ["O", 0.7639, 0.7996, 0.4941], ["O", 0.3324, 0.6124, 0.9019], ["Al", 0.4208, 0.7272, 0.9469], ["O", 0.2615, 0.5504, 0.6101], ["O", 0.5464, 0.6468, 0.4603], ["O", 0.1131, 0.3891, 0.2183], ["Al", 0.6856, 0.675, 0.5403], ["Ti", 0.8027, 0.7425, 0.2181], ["O", 0.1698, 0.3607, 0.4337], ["Al", 0.2213, 0.362, 0.1112], ["O", 0.5682, 0.1754, 0.5303], ["N", 0.6641, 0.3766, 0.6477], ["Ti", 0.8326, 0.4802, 0.6459], ["O", 0.8134, 0.7524, 0.0602], ["O", 0.328, 0.4356, 0.1979], ["O", 0.339, 0.6396, 0.3248], ["O", 0.205, 0.9598, 0.7182], ["Al", 0.7374, 0.005, 0.1293], ["O", 0.8918, 0.3184, 0.6035], ["O", 0.7245, 0.6053, 0.6847], ["O", 0.3325, 0.0026, 0.4857], ["Al", 0.3448, 0.7599, 0.22], ["O", 0.4445, 0.8624, 0.8719], ["Al", 0.749, 0.4608, 0.3389], ["Al", 0.5488, 0.2536, 0.9599], ["O", 0.7149, 0.6148, 0.265], ["O", 0.0377, 0.8298, 0.0924], ["O", 0.944, 0.7206, 0.3026], ["Ti", 0.5115, 0.3728, 0.7303], ["O", 0.3426, 0.3887, 0.7878], ["O", 0.7455, 0.4866, 0.9958], ["O", 0.1213, 0.9342, 0.4606], ["O", 0.3472, 0.7905, 0.066], ["Al", 0.1297, 0.0627, 0.8242]]}, "structure_after_r2scan": {"lattice_angstrom": [[11.171, 0.096, -0.022], [0.096, 11.363, 0.197], [-0.022, 0.197, 11.281]], "sites_fractional": [["O", 0.5601, 0.4513, 0.3251], ["O", 0.7038, 0.1272, 0.2232], ["O", 0.0066, 0.1394, 0.7538], ["O", 0.213, 0.9981, 0.9758], ["Al", 0.0296, 0.2444, 0.6378], ["O", 0.7857, 0.5525, 0.4746], ["Al", 0.3235, 0.5435, 0.7666], ["O", 0.7735, 0.3588, 0.2086], ["Al", 0.7725, 0.3352, 0.056], ["N", 0.2088, 0.8457, 0.2389], ["O", 0.5041, 0.2803, 0.1221], ["O", 0.5683, 0.6601, 0.905], ["Al", 0.5964, 0.5271, 0.9861], ["O", 0.5383, 0.2226, 0.7982], ["Al", 0.1943, 0.8578, 0.0531], ["O", 0.5799, 0.9746, 0.4137], ["Al", 0.1132, 0.6058, 0.653], ["Al", 0.5961, 0.1073, 0.7149], ["Al", 0.9567, 0.5883, 0.4128], ["Al", 0.2284, 0.8941, 0.5691], ["Ti", 0.7434, 0.9358, 0.4133], ["O", 0.2795, 0.2166, 0.1111], ["Ti", 0.2483, 0.9883, 0.3274], ["Al", 0.1959, 0.3546, 0.8275], ["O", 0.4748, 0.5532, 0.7048], ["Al", 0.4091, 0.1783, 0.207], ["Ti", 0.8809, 0.0033, 0.7553], ["O", 0.3248, 0.7692, 0.5291], ["Al", 0.267, 0.3898, 0.5624], ["O", 0.058, 0.165, 0.5101], ["O", 0.1767, 0.1268, 0.3022], ["Al", 0.9941, 0.0223, 0.496], ["O", 0.9874, 0.5634, 0.5715], ["O", 0.7556, 0.1157, 0.6896], ["O", 0.1529, 0.3324, 0.6715], ["O", 0.1631, 0.6201, 0.131], ["Al", 0.1255, 0.8409, 0.7865], ["Al", 0.5346, 0.8901, 0.7465], ["N", 0.3985, 0.0199, 0.2384], ["O", 0.9129, 0.4778, 0.3175], ["O", 0.5269, 0.548, 0.1228], ["O", 0.1709, 0.7666, 0.9166], ["Ti", 0.1517, 0.6018, 0.9684], ["Al", 0.4775, 0.049, 0.5041], ["N", 0.5125, 0.7775, 0.2494], ["O", 0.9312, 0.3699, 0.047], ["O", 0.0264, 0.9427, 0.857], ["O", 0.1284, 0.7578, 0.6619], ["O", 0.4443, 0.1175, 0.973], ["O", 0.1537, 0.537, 0.7921], ["O", 0.8606, 0.0004, 0.0355], ["Al", 0.2882, 0.1291, 0.9882], ["Ti", 0.2269, 0.4886, 0.3216], ["O", 0.2056, 0.1972, 0.8699], ["O", 0.3527, 0.4641, 0.439], ["O", 0.4424, 0.2375, 0.3507], ["O", 0.5412, 0.4053, 0.9111], ["O", 0.1194, 0.6043, 0.3634], ["N", 0.7418, 0.8973, 0.253], ["Ti", 0.7957, 0.1976, 0.3272], ["Ti", 0.907, 0.8612, 0.9845], ["Al", 0.0879, 0.7299, 0.2277], ["Ti", 0.5441, 0.9287, 0.247], ["N", 0.7074, 0.3082, 0.4231], ["Ti", 0.7421, 0.2565, 0.5838], ["O", 0.4198, 0.3309, 0.5937], ["Al", 0.5202, 0.9827, 0.952], ["O", 0.8287, 0.8711, 0.8344], ["O", 0.1775, 0.4168, 0.9743], ["N", 0.8472, 0.065, 0.4257], ["O", 0.6163, 0.9947, 0.8306], ["O", 0.937, 0.95, 0.6248], ["O", 0.5765, 0.7726, 0.6682], ["O", 0.9561, 0.2417, 0.2935], ["Ti", 0.5229, 0.3228, 0.452], ["O", 0.9913, 0.6091, 0.9581], ["Al", 0.591, 0.6434, 0.7508], ["Al", 0.8991, 0.4916, 0.9416], ["Al", 0.4836, 0.4146, 0.1915], ["Al", 0.097, 0.2391, 0.3701], ["O", 0.7013, 0.2215, 0.9929], ["O", 0.49, 0.0053, 0.6535], ["O", 0.5997, 0.9623, 0.0811], ["Al", 0.5464, 0.6195, 0.2887], ["Ti", 0.3825, 0.6313, 0.4887], ["O", 0.8961, 0.4611, 0.7908], ["Al", 0.9505, 0.3777, 0.208], ["O", 0.7661, 0.795, 0.4859], ["O", 0.3346, 0.6125, 0.9016], ["Al", 0.4217, 0.7261, 0.947], ["O", 0.2614, 0.5505, 0.6075], ["O", 0.5484, 0.639, 0.461], ["O", 0.1124, 0.3825, 0.2232], ["Al", 0.6895, 0.6706, 0.5329], ["Ti", 0.7935, 0.7429, 0.2228], ["O", 0.1719, 0.3596, 0.4353], ["Al", 0.2172, 0.3585, 0.1121], ["O", 0.5731, 0.1738, 0.55], ["N", 0.6681, 0.3816, 0.6542], ["Ti", 0.8351, 0.4808, 0.6468], ["O", 0.8083, 0.7548, 0.0661], ["O", 0.3277, 0.4271, 0.1969], ["O", 0.3574, 0.6313, 0.3151], ["O", 0.2052, 0.9614, 0.7166], ["Al", 0.7396, 0.0159, 0.127], ["O", 0.8951, 0.3234, 0.5986], ["O", 0.7254, 0.6073, 0.6809], ["O", 0.3302, 0.9997, 0.4817], ["Al", 0.3508, 0.7645, 0.222], ["O", 0.4466, 0.8646, 0.8758], ["Al", 0.7477, 0.4603, 0.3377], ["Al", 0.5495, 0.2499, 0.9629], ["O", 0.7067, 0.6104, 0.267], ["O", 0.0386, 0.8247, 0.0917], ["O", 0.9411, 0.7158, 0.3006], ["Ti", 0.5117, 0.373, 0.7332], ["O", 0.3424, 0.3911, 0.7911], ["O", 0.7472, 0.4841, 0.9905], ["O", 0.1183, 0.9336, 0.4595], ["O", 0.3468, 0.7838, 0.0669], ["Al", 0.1324, 0.0627, 0.8264]]}, "run_times": ["r²SCAN and HSE06 on the channel's crystal in our DFT code (8 atoms): 8 s on 16 vCPUs (Intel Xeon).", "melt, quench and vibrations of the glass with PET-MAD, 6 runs (121 atoms): 2,040 to 2,513 s each on 4 vCPUs (AMD EPYC).", "r²SCAN relaxation of the glass in our DFT code, 6 runs (121 atoms): 172 to 491 s each on 16 vCPUs (AMD EPYC, Intel Xeon).", "levels of the glass in our DFT code, once with HSE06 and twice with dielectric-dependent PBE0, 6 runs (121 atoms): 249 to 931 s each on 16 vCPUs (AMD EPYC, Intel Xeon).", "melt and quench of the insulator on the channel with PET-MAD, 10 runs (290 atoms): 516 to 2,586 s each on 16 vCPUs (AMD EPYC, Intel Xeon).", "r²SCAN relaxation of the stack in our DFT code, 10 runs (386 atoms): 250 to 949 s each on 16 vCPUs (Intel Xeon)."]}